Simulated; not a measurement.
{"formula": "Pt7InP2", "space_group": "I4/mmm", "property": "relaxed structure and formation energy", "method": {"name": "r²SCAN", "program": "our DFT code", "known_error": "On compounds other than oxides and halides in our tests, it missed measured formation enthalpies by 0.06 eV per atom and volumes by 1.6% on average. Its competing phases and elements may have used any of our builds. Put on one zero, their energies agreed within 0.13 meV per atom in nine of ten, but about one magnetic run in fifty ended in another state."}, "notes": ["A learned potential took the relaxation's first steps, and DFT finished it. No distortion of lower symmetry was looked for, except any that an order of spins or orbitals brings, so the crystal may be unstable against one.", "The values with spin–orbit coupling rest on a further run, with no atom moved. All the others leave it out. In our tests on six compounds, our DFT code and VASP differed by 0.01 eV per atom on average in the coupling's effect on the formation energy.", "The hull is built from a list of measured and predicted phases of these elements, in the same method. Most of those were relaxed by a learned potential and then loosely by DFT, which in a few left the potential's cell as it was.", "In our tests the cohesive energies of 22 transition metals missed by 0.4 eV per atom on average, and a compound carries its elements' errors in proportion.", "The states at the Fermi level are averaged over about 0.1 eV.", "A label such as Pt1 counts that element's sites, in the structure's order.", "Our list of phases has no other structure of this formula, so none was compared."], "structure": {"cell": {"a": 3.954, "c": 20.078}, "sites": [["Pt", "2a", 0, 0, 0], ["Pt", "4d", 0, 0.5, 0.25], ["Pt", "8g", 0, 0.5, 0.1058], ["In", "2b", 0, 0, 0.5], ["P", "4e", 0, 0, 0.1731]], "relaxed_in": "r²SCAN", "before_relaxation": {"source": "a calculated one from the Alexandria database", "space_group": "I4/mmm", "cell": {"a": 3.984, "c": 20.262}, "sites": [["Pt", "2a", 0, 0, 0], ["Pt", "4d", 0, 0.5, 0.25], ["Pt", "8g", 0, 0.5, 0.1059], ["In", "2b", 0, 0, 0.5], ["P", "4e", 0, 0, 0.1731]]}}, "values": {"formation_energy_eV_per_atom": -0.445, "energy_above_hull_meV_per_atom": 59, "cohesive_energy_eV_per_atom": 5.34, "band_gap_eV": 0.0, "states_at_fermi_level_per_eV_per_atom": 0.24, "unenhanced_sommerfeld_coefficient_mJ_per_K2_per_mol_of_atoms": 0.56, "density_g_per_cm3": 16.31, "volume_Å3_per_atom": 15.7, "magnetic_order": "none", "formation_energy_with_spin_orbit_eV_per_atom": -0.404, "band_gap_with_spin_orbit_eV": 0.0, "states_at_fermi_level_with_spin_orbit_per_eV_per_atom": 0.25, "dimensions_of_bonding": 3, "is_polar": false, "nearest_neighbours_Å": {"Pt–P": 2.39, "Pt–In": 2.8}, "neighbours": {"Pt1": "4 In at 2.80 Å and 8 Pt at 2.90 Å [cuboctahedron]", "Pt2": "4 P at 2.51 Å and 6 Pt (4 at 2.80 and 2 at 2.89 Å) [PtP₄ tetrahedron, angles 104 to 112°]", "Pt3": "2 P at 2.39 Å (111° apart), 7 Pt (4 at 2.80, 1 at 2.89 and 2 at 2.90 Å) and 2 In at 2.90 Å", "In": "12 Pt (4 at 2.80 and 8 at 2.90 Å) [cuboctahedron]", "P": "8 Pt (4 at 2.39 and 4 at 2.51 Å) [PPt₈ cube]"}, "shortest_distances_of_other_pairs_Å": {"In–In": 3.95}, "lowest_mixture_of_other_formulas": [{"formula": "Pt5InP", "space_group": "P4/mmm", "share_of_atoms": 0.7, "formation_energy_eV_per_atom": -0.511, "structure_is_from": "the Materials Project"}, {"formula": "Pt5P2", "space_group": "C2/c", "share_of_atoms": 0.263, "formation_energy_eV_per_atom": -0.445, "structure_is_from": "the Materials Project"}, {"formula": "PtP2", "space_group": "Pa-3", "share_of_atoms": 0.037, "formation_energy_eV_per_atom": -0.794, "structure_is_from": "the Materials Project"}], "energy_above_that_mixture_meV_per_atom": 59}, "notes_on_the_results": {"notes": ["Through its 4 P, Pt2 shares edges with 6 Pt, and corners with 16 Pt (Pt–P–Pt 104 to 176°). Through its 2 P, Pt3 shares an edge with 1 Pt, and corners with 12 Pt (Pt–P–Pt 71 to 176°). That count leaves out In.", "The formation energy is relative to fcc Pt, tetragonal In and black P (measured enthalpies usually start from red P or else from white P, which lies higher).", "No lower state came from starting with parallel spins."]}, "run_times": {"relaxation_and_ground_state": ["The learned potential PET-MAD, first guess at the structure, which DFT may not use (10 atoms): 11 s on 4 vCPUs (AMD EPYC).", "Our DFT code, r²SCAN single point, 5 runs (10 atoms): from 10 s (64 k-points, spin-polarised) to 21 s (675 k-points) on 4 vCPUs (AMD EPYC), summing to 72 s.", "Our DFT code, r²SCAN relaxation (10 atoms, 256 k-points, 7 steps): 24 s on 4 vCPUs (AMD EPYC).", "Our DFT code, r²SCAN single point with band energies (10 atoms, 288 k-points, bands at 157 k-points): 9 s on 16 vCPUs (AMD EPYC).", "Our DFT code, r²SCAN single point with density of states (10 atoms, 144 k-points, 1,152-point k-mesh for the density of states): 23 s on 4 vCPUs (AMD EPYC).", "Our DFT code, r²SCAN+SOC single point with density of states (10 atoms, 144 k-points, 1,152-point k-mesh for the density of states): 21 s on 16 vCPUs (AMD EPYC).", "Together these used 17 vCPU-minutes."]}}